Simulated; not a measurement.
{"formula": "Ba5RhPd", "space_group": "C2/c", "property": "orbital make-up of the electronic states", "method": {"name": "r²SCAN, with Löwdin's projections of the states", "program": "our DFT code", "known_error": "In our tests on 61 crystals, our DFT code and VASP agreed within 0.05 eV on a centre and 1 point on a share nine times in ten, but another choice of orbitals often changes a share by 10 to 60% of itself, and typically moves a centre by 0.1 eV, or by 0.3 for an early metal's d and 0.7 for a metal's p."}, "notes": ["Our DFT code projects the states on free atoms' orbitals, made orthogonal by Löwdin's method, and our own script averages over energy, so counts and shares are approximate.", "A shell's centre is the mean energy of the middle 80% of its filled states, over all its element's atoms, and its marks are the means around their 10% and 90% points. Its count includes its share of the bonds, so a formally empty shell has one too.", "Energies are from the Fermi level, and states are counted down to −12 eV, or −17 for Ba 5p. A shell may have gaps between its marks, so its centre is a mean and needn't be a level. Weight in a distant band can pull a mark far out, and the centre too.", "Densities of states are of both spins, and are converged to about 5%, except beside narrow peaks and in dips. Those at the Fermi level are averaged over about 0.1 eV, so beside a steep edge they take in its tail.", "The rest of the states lies in shells that aren't named, such as most elements' outer s, or in no orbital, as between the atoms. Most metals' empty p shells aren't projected on, so their neighbours' counts and shares take in part of that weight.", "The empty d shell of Ba is projected on for the shares, and not for the counts.", "The d shell of Ba is wide enough to take in part of the neighbours' states, so its weight at the Fermi level can be too high.", "These states are calculated without spin–orbit coupling, which would split Ba 5p."], "values": {"filled_shells": {"Ba 5p": {"electrons_per_atom": 6.0, "centre_eV": -14.2, "lower_mark_eV": -14.5, "upper_mark_eV": -14.0}, "Rh 4d": {"electrons_per_atom": 9.1, "centre_eV": -1.9, "lower_mark_eV": -2.2, "upper_mark_eV": -1.6}, "Pd 4d": {"electrons_per_atom": 9.7, "centre_eV": -2.6, "lower_mark_eV": -2.8, "upper_mark_eV": -2.4}}, "states_at_the_fermi_level_per_eV_per_atom": 0.68, "mean_states_per_eV_per_atom_in_ranges_from_the_fermi_level": {"−1.5 to 0 eV": 0.66, "−0.3 to 0 eV": 0.89, "0 to 0.3 eV": 0.55, "0 to 1.5 eV": 1.14}, "shares_at_the_fermi_level_percent": {"Ba 5d": 68, "Rh 4d": 2, "Pd 4d": 1, "the rest": 29}, "states_at_the_fermi_level_per_eV_per_atom_of_its_element": {"Ba 5d": 0.65, "Rh 4d": 0.12, "Pd 4d": 0.042}}, "structure": {"cell": {"a": 11.839, "b": 10.212, "c": 11.635, "beta": 109.81}, "sites": [["Ba", "4e", 0, 0.7395, 0.25], ["Ba", "8f", 0.1138, 0.3058, 0.1544], ["Ba", "8f", 0.1874, 0.0316, 0.5032], ["Rh", "4c", 0.25, 0.25, 0], ["Pd", "4e", 0, 0.0518, 0.25]], "relaxed_in": "r²SCAN", "starting_structure": "a calculated one from the Alexandria database"}, "ground_state": {"method": "r²SCAN", "program": "our DFT code", "energy_above_hull_meV_per_atom": 92, "magnetic_order": "none"}, "notes_on_the_results": {"notes": ["Within 1.5 eV of the Fermi level the density of states, per eV and atom and averaged over about 0.1 eV, is highest (1.69) at +0.90 eV. Within 1.5 eV of the Fermi level it is lowest (0.056) at −1.00 eV."]}, "run_times": {"this_property": ["Our DFT code, r²SCAN single point with density of states, 2 runs (14 atoms, 100 k-points, 486-point k-mesh for the density of states): 1.9 to 2.6 min each on 16 vCPUs (Intel Xeon).", "Of these, the runs added for the analysis of the shells (methods run: r²SCAN) used 42 vCPU-minutes.", "Of these, the runs added for the analysis of the Fermi level (methods run: r²SCAN) used 30 vCPU-minutes.", "A calculation may also rest on runs that weren't added for it."]}}